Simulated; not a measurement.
{"formula": "Ag3Mn(IO3)6", "space_group": "P-1", "property": "orbital make-up of the electronic states", "method": {"name": "r²SCAN, with Löwdin's projections of the states", "program": "our DFT code", "known_error": "In our tests on 61 crystals, our DFT code and VASP agreed within 0.05 eV on a centre and 1 point on a share nine times in ten, but another choice of orbitals often changes a share by 10 to 60% of itself, and typically moves a centre by 0.1 eV, or by 0.3 for an early metal's d and 0.7 for a metal's p."}, "notes": ["Our DFT code projects the states on free atoms' orbitals, made orthogonal by Löwdin's method, and our own script averages over energy, so counts and shares are approximate.", "A shell's centre is the mean energy of the middle 80% of its filled states, over all its element's atoms, and its marks are the means around their 10% and 90% points. Its count includes its share of the bonds, so a formally empty shell has one too.", "What a shell has below the lowest energy that is counted, as in the 2s bands of N, O and F, is left out, so its count can be short.", "Energies are from the valence-band top, and states are counted down to −12 eV. A shell may have gaps between its marks, so its centre is a mean and needn't be a level. Weight in a distant band can pull a mark far out, and the centre too.", "The shares of the highest filled and the lowest empty state are means over any states that are degenerate with them. Those within 0.3 eV can differ, since a flatter band nearby can outweigh that state.", "The rest of the states lies in shells that aren't named, such as most elements' outer s, or in no orbital, as between the atoms. Most metals' empty p shells aren't projected on, so their neighbours' counts and shares take in part of that weight.", "These states are calculated without spin–orbit coupling, which would split I 5p.", "The remaining notes are on the crystal's structure and ground state.", "r²SCAN can choose the wrong magnetic order, or give one to a crystal that really has none."], "caution": "The crystal's structure or ground state is in some doubt; see the notes after the results.", "structure": {"cell": {"a": 6.612, "b": 6.886, "c": 10.017, "alpha": 73.5, "beta": 72.42, "gamma": 81.81}, "sites": [["Ag", "1a", 0, 0, 0], ["Ag", "2i", 0.4274, 0.0394, 0.2037], ["Mn", "1h", 0.5, 0.5, 0.5], ["I", "2i", 0.1312, 0.5467, 0.2972], ["I", "2i", 0.1978, 0.9709, 0.602], ["I", "2i", 0.2774, 0.428, 0.8877], ["O", "2i", 0.0007, 0.6296, 0.0863], ["O", "2i", 0.0372, 0.1628, 0.3679], ["O", "2i", 0.1512, 0.8182, 0.2552], ["O", "2i", 0.2449, 0.4627, 0.4575], ["O", "2i", 0.2541, 0.8563, 0.7764], ["O", "2i", 0.349, 0.1693, 0.9715], ["O", "2i", 0.3504, 0.399, 0.7003], ["O", "2i", 0.3672, 0.472, 0.1665], ["O", "2i", 0.398, 0.8266, 0.4903]], "relaxed_in": "r²SCAN", "starting_structure": "a measured one from the Crystallography Open Database"}, "values": {"filled_shells": {"Ag 4d": {"electrons_per_atom": 9.9, "centre_eV": -1.15, "lower_mark_eV": -2.8, "upper_mark_eV": -0.3}, "Mn 3d": {"electrons_per_atom": 4.9, "centre_eV": -2.93, "lower_mark_eV": -5.9, "upper_mark_eV": -0.7}, "I 5p": {"electrons_per_atom": 2.2, "centre_eV": -5.96, "lower_mark_eV": -7.4, "upper_mark_eV": -2.5}, "O 2p": {"electrons_per_atom": 4.9, "centre_eV": -3.41, "lower_mark_eV": -6.6, "upper_mark_eV": -1.4}}, "shares_within_0.3_eV_of_the_valence_band_top_percent": {"Ag 4d": 53, "O 2p": 32, "Mn 3d": 8, "I 5p": 3, "the rest": 5}, "shares_within_0.3_eV_of_the_conduction_band_bottom_percent": {"Mn 3d": 49, "O 2p": 31, "I 5p": 9, "Ag 4d": 1, "the rest": 10}, "shares_of_the_highest_filled_state_percent": {"O 2p": 40, "Ag 4d": 27, "Mn 3d": 24, "I 5p": 3, "the rest": 6}, "shares_of_the_lowest_empty_state_percent": {"Mn 3d": 48, "O 2p": 30, "I 5p": 11, "Ag 4d": 1, "the rest": 10}, "other_spins_edge_below_the_valence_band_top_eV": 0.12, "other_spins_edge_above_the_conduction_band_bottom_eV": 1.2, "top_and_bottom_have_opposite_spins": false}, "ground_state": {"method": "r²SCAN", "program": "our DFT code", "energy_above_hull_meV_per_atom": 10, "magnetic_order": "ferromagnetic", "kind_of_order_is_decided_in_this_method": false}, "notes_on_the_results": {"notes": ["The remaining notes are on the crystal's structure and ground state.", "The magnetic order is undecided, since the lowest states are too close to rank with confidence.", "Without a U, the gap in r²SCAN of a compound with moments on an open d shell can be several times too narrow."]}, "run_times": {"this_property": ["Our DFT code, r²SCAN single point with density of states (28 atoms, 48 k-points, 486-point k-mesh for the density of states, spin-polarised): 5.1 min on 16 vCPUs (AMD EPYC)."]}}